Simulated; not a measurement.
{"formula": "Au6Al2Ge", "space_group": "C2/m", "property": "orbital make-up of the electronic states", "method": {"name": "r²SCAN, with Löwdin's projections of the states", "program": "our DFT code", "known_error": "In our tests on 61 crystals, our DFT code and VASP agreed within 0.05 eV on a centre and 1 point on a share nine times in ten, but another choice of orbitals often changes a share by 10 to 60% of itself, and typically moves a centre by 0.1 eV, or by 0.3 for an early metal's d and 0.7 for a metal's p."}, "notes": ["Our DFT code projects the states on free atoms' orbitals, made orthogonal by Löwdin's method, and our own script averages over energy, so counts and shares are approximate.", "A shell's centre is the mean energy of the middle 80% of its filled states, over all its element's atoms, and its marks are the means around their 10% and 90% points. Its count includes its share of the bonds, so a formally empty shell has one too.", "Energies are from the Fermi level, and states are counted down to −12 eV, or −17 for Al 3p, Ge 4s and Ge 4p. A shell may have gaps between its marks, so its centre is a mean and needn't be a level. Weight in a distant band can pull a mark far out, and the centre too.", "Densities of states are of both spins, and are converged to about 5%, except beside narrow peaks and in dips. Those at the Fermi level are averaged over about 0.1 eV, so beside a steep edge they take in its tail.", "The rest of the states lies in shells that aren't named, such as most elements' outer s, or in no orbital, as between the atoms. Most metals' empty p shells aren't projected on, so their neighbours' counts and shares take in part of that weight.", "These states are calculated without spin–orbit coupling, which would split Au 5d."], "values": {"filled_shells": {"Au 5d": {"electrons_per_atom": 9.7, "centre_eV": -4.92, "lower_mark_eV": -6.6, "upper_mark_eV": -3.2}, "Al 3p": {"electrons_per_atom": 2.3, "centre_eV": -4.17, "lower_mark_eV": -7.7, "upper_mark_eV": -0.6}, "Ge 4s": {"electrons_per_atom": 1.7, "centre_eV": -8.31, "lower_mark_eV": -10.9, "upper_mark_eV": -1.4}, "Ge 4p": {"electrons_per_atom": 2.9, "centre_eV": -4.15, "lower_mark_eV": -7.3, "upper_mark_eV": -0.6}}, "states_at_the_fermi_level_per_eV_per_atom": 0.28, "mean_states_per_eV_per_atom_in_ranges_from_the_fermi_level": {"−1.5 to 0 eV": 0.34, "−0.3 to 0 eV": 0.32, "0 to 0.3 eV": 0.26, "0 to 1.5 eV": 0.29}, "shares_at_the_fermi_level_percent": {"Al 3p": 29, "Au 5d": 19, "Ge 4p": 16, "Ge 4s": 2, "the rest": 34}, "states_at_the_fermi_level_per_eV_per_atom_of_its_element": {"Au 5d": 0.079, "Al 3p": 0.36, "Ge 4s": 0.053, "Ge 4p": 0.4}}, "structure": {"cell": {"a": 8.095, "b": 4.563, "c": 8.954, "beta": 99.13}, "sites": [["Au", "4i", 0.0976, 0, 0.7244], ["Au", "4i", 0.3447, 0, 0.0714], ["Au", "4i", 0.4082, 0, 0.628], ["Al", "4i", 0.2463, 0, 0.3533], ["Ge", "2a", 0, 0, 0]], "relaxed_in": "r²SCAN", "starting_structure": "a calculated one from the Alexandria database"}, "ground_state": {"method": "r²SCAN", "program": "our DFT code", "energy_above_hull_meV_per_atom": 72, "magnetic_order": "none"}, "notes_on_the_results": {"notes": ["Within 1.5 eV of the Fermi level the density of states, per eV and atom and averaged over about 0.1 eV, is highest (0.36) at −0.80 eV. Within 1.5 eV of the Fermi level it is lowest (0.25) at +0.25 eV."]}, "run_times": {"this_property": ["Our DFT code, r²SCAN single point with density of states (9 atoms, 324 k-points, 2,312-point k-mesh for the density of states): 35 s on 16 vCPUs (AMD EPYC)."]}}